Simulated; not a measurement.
{"formula": "Ba2BiInSe5", "space_group": "Cmc2_1", "property": "relaxed structure and ground state", "method": {"name": "PBEsol", "program": "VASP 6.6.1", "in_general": "The crystal is relaxed with density functional theory in VASP, a plane-wave PAW code, using PBEsol, a GGA functional, with spin. DFT starts from a learned potential's guess (PET-MAD or PET-OMat) where that lies near the starting structure, and from the starting structure too where the guess goes far. A few collinear magnetic orders are tried wherever a moment survives, and the relaxation keeps the starting symmetry unless such an order lowers it. All this is at 0 K, for perfectly ordered crystals, without zero-point energy, spin–orbit coupling, a Hubbard U or long-range dispersion forces. VASP gives the energies, forces and stresses, and our own optimiser moves the atoms and the cell, with the stress corrected for the finite cutoff.", "caveats": ["Spin–orbit coupling, which is left out, may narrow or close this gap. In our tests on 266 insulators with bismuth, pooled over methods from PBE and r²SCAN to hybrids and G₀W₀, it took 0.45 eV off the gap in the median, and up to 1.7."]}, "structure": {"cell": {"a": 4.301, "b": 18.996, "c": 13.063}, "sites": [["Ba", "4a", 0, 0.1133, 0], ["Ba", "4a", 0, 0.1283, 0.3734], ["Bi", "4a", 0, 0.2167, 0.6632], ["In", "4a", 0, 0.4415, 0.2423], ["Se", "4a", 0, 0.0461, 0.6278], ["Se", "4a", 0, 0.2837, 0.0154], ["Se", "4a", 0, 0.3119, 0.3211], ["Se", "4a", 0, 0.36, 0.6847], ["Se", "4a", 0, 0.4959, 0.9153]], "relaxed_in": "PBEsol", "starting_structure": "a measured one from the Crystallography Open Database", "before_relaxation": {"space_group": "Cmc2_1", "cell": {"a": 4.328, "b": 19.117, "c": 13.181}, "sites": [["Ba", "4a", 0, 0.1128, 0], ["Ba", "4a", 0, 0.1284, 0.3758], ["Bi", "4a", 0, 0.218, 0.6638], ["In", "4a", 0, 0.4408, 0.2426], ["Se", "4a", 0, 0.0444, 0.6325], ["Se", "4a", 0, 0.2837, 0.0185], ["Se", "4a", 0, 0.3123, 0.321], ["Se", "4a", 0, 0.3587, 0.6855], ["Se", "4a", 0, 0.4965, 0.9127]]}}, "values": {"volume_Å3_per_atom": 29.64, "density_g_per_cm3": 6.18, "formation_energy_eV_per_atom": -1.23, "band_gap_eV": 0.99, "least_direct_gap_eV": 1.18, "magnetic_order": "none"}, "measured": ["Measured at an unlisted temperature: a = 4.328 Å, b = 19.117 Å and c = 13.181 Å (Lin et al., Journal of Materials Chemistry, 2012; COD 7215114). The relaxed volume is 2.1% smaller. In the measured cell, the relaxed fractional coordinates put every atom within 0.06 Å of its measured place."], "notes_on_the_results": {"notes": ["Relaxed Ba₂BiInSe₅: space group Cmc2_1, 18 atoms in the primitive cell, 29.64 Å³ per atom, 6.18 g/cm³", "Neighbours: Ba1 and Ba2 have 8 Se at 3.24 to 3.67 Å. Bi has 6 Se at 2.74 to 3.27 Å [BiSe₆ octahedron, uneven bonds, angles 84 to 96°]. In has 4 Se (1 at 2.55, 2 at 2.63 and 1 at 2.67 Å) [InSe₄ tetrahedron, angles 95 to 117°]. Se1 has 2 In at 2.63 Å (110° apart), 1 Bi at 3.27 Å and 2 Ba at 3.46 and 3.67 Å. Se2 has 2 Bi at 2.89 Å (96° apart) and 3 Ba (1 at 3.24 and 2 at 3.29 Å). Se3 has 1 In at 2.67 Å, 2 Bi at 3.03 Å and 3 Ba (2 at 3.48 and 1 at 3.55 Å). Se4 has 1 Bi at 2.74 Å and 4 Ba (2 at 3.27 and 2 at 3.28 Å). Se5 has 1 In at 2.55 Å and 4 Ba (2 at 3.24 and 2 at 3.29 Å). The shortest Bi–In distance is 3.84 Å.", "Formation energy: −1.230 eV per atom, from bcc Ba (space group Im-3m), rhombohedral Bi (space group R-3m), tetragonal In (space group I4/mmm) and trigonal Se (space group P3_121).", "Magnetism: no moments survive from a start with parallel spins.", "Band gap (PBEsol): 0.99 eV, indirect, from a point near k = (0.27, 1, 0) to Γ. The least direct gap is 1.18 eV, at Γ. Spin–orbit coupling, which is left out, may narrow or close this gap. In our tests on 266 insulators with bismuth, pooled over methods from PBE and r²SCAN to hybrids and G₀W₀, it took 0.45 eV off the gap in the median, and up to 1.7. Here k is in the reciprocal axes of the conventional cell."]}, "run_times": {"this_calculation": ["VASP, PBEsol single point, 2 runs (18 atoms): 94 s (10 k-points, spin-polarised, light settings) and 2.4 min (81 k-points) on 32 vCPUs.", "The learned potential PET-OMat, finite-difference Hessian to precondition DFT's relaxation (18 atoms): 11 s on 4 vCPUs (AMD EPYC).", "VASP, PBEsol relaxation (18 atoms, 10 k-points, 4 steps): 3.3 min on 32 vCPUs (AMD EPYC).", "VASP, PBEsol single point with band energies (18 atoms, 20 k-points, bands at 88 k-points): 6.6 min on 32 vCPUs (Intel Xeon).", "Together these used 7.4 vCPU-hours."]}}